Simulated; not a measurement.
{"formula": "BiSCl", "space_group": "Pnma", "property": "quasiparticle band gap", "method": {"name": "G₀W₀ from r²SCAN, without phonons or spin–orbit coupling, but for the values that name the coupling", "program": "dft", "known_error": "In our tests on nine simple compounds of Tl, Pb or Bi, G₀W₀ from r²SCAN was 0.3 eV too wide on average with spin–orbit coupling."}, "notes": ["For the gap with spin–orbit coupling, each band edge is moved as the coupling moves it in r²SCAN.", "The DFT code gives the quasiparticle levels, and our own scripts extrapolate them in plane waves and k-points and interpolate them onto a denser mesh of k-points.", "Coordinates of k are in the reciprocal axes of the conventional cell."], "structure": {"cell": {"a": 7.815, "b": 3.99, "c": 9.898}, "sites": [["Bi", "4c", 0.1394, 0.25, 0.1342], ["S", "4c", 0.3225, 0.25, 0.451], ["Cl", "4c", 0.0175, 0.25, 0.6909]], "relaxed_in": "r²SCAN+rVV10", "starting_structure": "a measured one from the Crystallography Open Database"}, "values": {"band_gap_eV": 2.83, "gap_type": "indirect", "valence_top_at": "near k = (0, 0.19, 0)", "conduction_bottom_at": "Γ", "least_direct_gap_eV": 2.91, "least_direct_gap_at": "Γ", "numerical_error_eV": 0.06, "quasiparticle_weight_at_valence_top": 0.76, "quasiparticle_weight_at_conduction_bottom": 0.8, "gap_between_the_same_states_in_r²SCAN_eV": 2.16, "gap_between_the_same_states_with_bare_exchange_eV": 7.6, "band_gap_with_spin_orbit_eV": 2.18, "least_direct_gap_with_spin_orbit_eV": 2.26}, "measured": ["The measured band gap is 1.89 eV, at an unstated temperature, taken here to be of the form with space group Pnma (quoted by Shi et al., Physical Review B, 2016).", "A measured gap includes the effects of vibrations and of spin–orbit coupling, which usually narrow it, and an optical one is lower again by the exciton's binding. Where the gap is indirect, a value that isn't said to be direct or indirect may be the lowest direct gap.", "Measured: band gap 1.89 eV (SbSI type).", "Measured: band gap 1.89 eV (experimental value quoted from Springer Materials)."], "ground_state": {"method": "r²SCAN+rVV10", "program": "dft", "energy_above_hull_meV_per_atom": 0, "band_gap_eV": 2.13, "band_gap_with_spin_orbit_eV": 1.49, "magnetic_order": "none"}, "notes_on_the_results": {"notes": ["G₀W₀ starts from r²SCAN without rVV10, whose gap on this structure is 2.16 eV.", "At their nearest, the two edges' k-points lie 0.30 Å⁻¹ apart.", "On 20 k-points, with the screening and the empty bands cut off at 100 eV, G₀W₀'s gap is an unconverged 2.71 eV. Extrapolating the mesh, from 8 and 20 points, changes that by −0.02 eV. Extrapolating the basis, by runs with harder PAW files and cutoffs of up to 260 eV on a coarser mesh, and by a remainder that is fitted to higher cutoffs in small cells, changes it by +0.13 eV. The numerical error is about ±0.06 eV, mostly from the basis."]}, "run_times": {"this_property": ["G₀W₀@r²SCAN quasiparticle energies with their ground state, 4 runs (12 atoms): from 11 s (2 k-points, 757 bands, 100 eV screening cutoff) to 33 s (2 k-points, 1,557 bands, 165 eV screening cutoff) on 4 vCPUs (AMD EPYC), summing to 92 s.", "G₀W₀@r²SCAN quasiparticle energies with their ground state, 2 runs (12 atoms): 37 s (20 k-points, 757 bands, 100 eV screening cutoff) and 67 s (2 k-points, 3,010 bands, 260 eV screening cutoff) on 16 vCPUs (Intel Xeon).", "r²SCAN+rVV10 single point with band energies, 2 runs (12 atoms, 36 k-points): 6 s (bands at 8 k-points) and 6 s (bands at 2 k-points) on 4 vCPUs (AMD EPYC).", "r²SCAN single point, 2 runs (12 atoms): 6 s (36 k-points) and 9 s (126 k-points) on 4 vCPUs (AMD EPYC).", "r²SCAN single point with band energies (12 atoms, 36 k-points, bands at 68 k-points): 13 s on 16 vCPUs (Intel Xeon).", "r²SCAN single point with band energies, 2 runs (12 atoms, 36 k-points): 5 s (bands at 2 k-points) and 7 s (bands at 21 k-points) on 4 vCPUs (AMD EPYC).", "r²SCAN+SOC single point with band energies (12 atoms, 36 k-points, with a search for the band edges over many further k-points): 10 s on 16 vCPUs (AMD EPYC).", "Together these used 43 vCPU-minutes."]}}